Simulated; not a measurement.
{"step": "Ir(C2H4)2(acac)* + O* → Ir(CH3C(O)CC(CH3)O)(C2H4)2* + OH*", "abbreviations": {"acac": "acetylacetonate, C5H7O2"}, "face": "Ir(111)", "about": "Part of a network of reactions for the thermal atomic layer deposition of Ir on itself. The slab was cut from the crystal at rev-vdW-DF2's lattice (a = 3.859 Å), and is 11.1 Å thick, with its lowest 67% of atoms held. In rev-vdW-DF2's tests of this slab with Cl, CO and an adatom, a finer k-mesh than the energies' moved an energy of adsorption by up to 0.02 eV (1.0%), a wider cell (where the site was the same) by 0.05 eV (2.3%), and more held layers by 0.06 eV (2.9%), where the percentages are of those energies' mean size.", "method": "Plane-wave PAW DFT in our DFT code. rev-vdW-DF2 made the structures and vibrations, from starts that learned potentials proposed, and r²SCAN+rVV10, optB88-vdW and RPBE are single points on those structures. optB88-vdW is close kin to rev-vdW-DF2, so their agreement shows little, and RPBE has no dispersion, so it binds large fragments too weakly. A star marks what is adsorbed. Each fragment is alone in its cell on a clean face, where a film that grows is crowded and rough. Energies are electronic, with no zero-point energy unless they say so. The slab is Ir150, with its lowest 100 atoms held, in a cell of 1.61 nm² by 30 Å, with a dipole correction. Its k-mesh is 2×2 shifted for structures and 3×3 shifted for energies, which are extrapolated from a Gaussian smearing of 0.2 eV. Each energy had a search for lower electronic states. rev-vdW-DF2's also tested for a magnet, and the other methods have spin only where it found one. Wavenumbers are with the slab held still, so by the reduced mass the stretch of a bond to one of its atoms is too low, by up to about half where that atom is much the lighter. Reactants and products are each at their lowest found, and apart, from runs that aren't among those timed here. For a metal complex that any cycle doses, a whole silane, H2, O2, O3 and N2O, that is only among the forms in which it lands from the gas. Atoms count as bonded within 1.22 times the sum of their covalent radii plus 0.1 Å, and hollows of different stacking aren't told apart.", "search": "The learned potential PET-MAD began 18 scans and 40 guesses with the bonds half made, and refined the lowest, which it also tried at 24 other places. Another learned potential climbed from 32 copies of the lowest tops. DFT tried 2 of the lowest paths, and a lower one may exist. Moves between sites and conformers are taken to be faster than the step. One calculator jumped between all these structures, which is the likely cause of any warning on its trajectory's energy.", "known_errors": ["Against 15 barriers of small molecules on Ru, Rh, Ir and NiAl, derived from measurements (three are those of functionals that match molecular beams, one of them RPBE), the mean absolute error was 0.41 eV (46% of the mean size) in rev-vdW-DF2, 0.50 (55%) in r²SCAN+rVV10, 0.35 (39%) in optB88-vdW and 0.16 (18%) in RPBE. On average rev-vdW-DF2 put the 7 from the gas 0.56 eV (77%) too low, the 5 splittings on the surface 0.29 eV (31%) too low and the 3 recombinations 0.28 eV (22%) too high. In rev-vdW-DF2, 29 differences between them of over 0.2 eV (0.87 on average) were 58% off, and 86% had the right sign. So rev-vdW-DF2 missed our pass mark (0.2 eV and 25%, with differences under 50% off and 85% right in sign). RPBE met it. Trends between faces are barely tested. No measured case had a halogen, a precursor or a large ligand, or was on Mo or a silicide.", "In all 26 whole reactions that were checked against tabulated enthalpies (of metal halides, carbonyls and RuO₄), all four methods put the way from the gaseous precursor to the film too far uphill, by a mean 1.6 to 1.9 eV a molecule (47% to 57% of the mean size). Their spread doesn't show this error, and how it's shared among the steps is unknown.", "A random 162 steps were searched again on PET-MAD alone, about three times as hard and from another seed. In rev-vdW-DF2 its top was over 0.1 eV lower (about 14% of a typical barrier) in 24, and that much higher in 11. Only 10 of the lower ones were converged saddles that lead to the products, and those were at most 0.5 eV lower.", "As a test of the program alone, VASP made r²SCAN+rVV10 single points on the same structures for 1099 steps of smaller fragments without spin. Its barriers differed from our DFT code's by a mean 0.004 eV (0.6% of their mean size), and by at most 0.03."], "outcome": "The top is a saddle that was converged on DFT's forces, with a negative curvature along its mode. DFT relaxations from its two sides gave the structures before and after it. Those could stop at 0.05 eV/Å, so either may be a shelf and no true minimum.", "top_above_the_reactants_eV": {"rev-vdW-DF2": 1.45, "r²SCAN+rVV10": 1.55, "optB88-vdW": 1.49, "RPBE": 1.53, "range": "0.10 eV, 7% of their mean size (0.10 eV without RPBE)"}, "reaction_energy_eV": {"rev-vdW-DF2": -0.35, "r²SCAN+rVV10": -0.4, "optB88-vdW": -0.27, "RPBE": -0.47, "range": "0.20 eV, 54% of their mean size (0.13 eV without RPBE)", "signs": "agree"}, "rates": {"about": "By transition-state theory, at kT/h over the highest in free energy of the top and the two sides, with no tunnelling, diffusion or count of equivalent paths. Where two fragments meet, a constant is per site, and is to be multiplied by both coverages. The adsorbate's atoms vibrate harmonically on a rigid slab, with imaginary modes and those under 50 cm⁻¹ raised to that, which understates the entropy of what is loosely bound.", "°C": [200, 300, 400], "forward": {"rev-vdW-DF2_zero_point_change_to_the_top_eV": -0.17, "rev-vdW-DF2_prefactor_over_the_top_at_300_°C_per_s": "2.0e+13", "log10_rate_constant_per_s": {"rev-vdW-DF2": [-0.4, 2.0, 3.8], "r²SCAN+rVV10": [-1.5, 1.2, 3.0], "optB88-vdW": [-0.8, 1.7, 3.5], "RPBE": [-1.3, 1.3, 3.2], "range": [1.1, 0.8, 0.8], "range_without_RPBE": [1.1, 0.8, 0.8]}}, "backward": {"rev-vdW-DF2_zero_point_change_to_the_top_eV": -0.14, "rev-vdW-DF2_prefactor_over_the_top_at_300_°C_per_s": "1.3e+13", "log10_rate_constant_per_s": {"rev-vdW-DF2": [-4.6, -1.5, 0.7], "r²SCAN+rVV10": [-6.2, -2.8, -0.4], "optB88-vdW": [-4.1, -1.1, 1.0], "RPBE": [-6.7, -3.2, -0.7], "range": [2.6, 2.1, 1.7], "range_without_RPBE": [2.1, 1.7, 1.4]}}}, "in_rev-vdW-DF2": {"apart": {"Ir(C2H4)2(acac)*": "Ir to 3 Ir; C to 1 Ir (×2); O to 1 Ir", "O*": "O to 3 Ir", "Ir(CH3C(O)CC(CH3)O)(C2H4)2*": "Ir to 3 Ir; C to 1 Ir (×2); O to 1 Ir (×2)", "OH*": "O to 2 Ir"}, "along_the_path": {"before": {"eV_against_the_top_on_the_structures_mesh": -1.42, "parting_C20–H21_Å": 1.1, "forming_H21–O28_Å": 2.37, "bonded": "Ir to 3 Ir; C to 1 Ir (×2); O to 1 Ir; O to 3 Ir"}, "top": {"eV_against_the_top_on_the_structures_mesh": 0.0, "parting_C20–H21_Å": 1.48, "forming_H21–O28_Å": 1.15, "bonded": "Ir to 3 Ir; C to 1 Ir (×2); O to 1 Ir; O to 2 Ir"}, "after": {"eV_against_the_top_on_the_structures_mesh": -0.09, "parting_C20–H21_Å": 1.91, "forming_H21–O28_Å": 1.0, "bonded": "Ir to 3 Ir; C to 1 Ir (×2); O to 1 Ir; O to 2 Ir"}}, "at_the_top": {"bonds_to_the_slab_Å": {"Ir1–Ir(s)": [2.76, 2.83, 3.04], "C18–Ir(s)": [2.22], "O19–Ir(s)": [2.03], "C20–Ir(s)": [2.04], "O28–Ir(s)": [2.08, 2.13]}, "own_bonds_Å": {"Ir1–C2": 2.17, "Ir1–C5": 2.17, "C2–C5": 1.41, "Ir1–C8": 2.19, "Ir1–C11": 2.14, "C8–C11": 1.4, "C14–C18": 1.51, "Ir1–O19": 2.17, "C18–O19": 1.46, "C18–C20": 1.5, "C20–C22": 1.44, "C22–C23": 1.5, "Ir1–O27": 2.21, "C22–O27": 1.27, "H21–O28": 1.15}, "bader_charge_e": -0.65, "bader_charges_e": {"Ir1": 0.69, "C2": -0.08, "C5": -0.07, "C8": -0.08, "C11": -0.07, "C14": 0.03, "C18": 0.32, "O19": -0.9, "C20": -0.28, "C22": 0.78, "C23": -0.0, "O27": -1.07, "O28": -0.87}, "work_function_eV": {"clean": 5.75, "with_it": 4.76}, "d_band_centre_of_the_bonded_atoms_when_clean_eV": -2.13, "largest_move_of_a_slab_atom_Å": 0.17, "wavenumbers_cm-1": "1084i 40 45 63 77 95 109 118 139 156 160 173 183 214 232 243 252 257 265 277 326 364 379 398 409 437 464 471 485 490 536 560 633 693 710 726 730 798 805 899 908 916 927 953 975 986 988 995 1005 1008 1037 1132 1169 1173 1175 1201 1232 1238 1314 1335 1338 1386 1408 1414 1416 1420 1420 1429 1473 1488 2910 2934 2981 2997 2999 3000 3010 3028 3033 3034 3074 3098 3101 3121", "structure_Å": "Ir1 0.00 0.00 2.45; C2 -0.14 -1.15 4.28; H3 0.56 -0.79 5.04; H4 -1.18 -1.17 4.59; C5 0.31 -2.00 3.24; H6 -0.42 -2.66 2.74; H7 1.34 -2.33 3.17; C8 2.09 0.24 3.05; H9 2.33 -0.49 3.82; H10 2.80 0.27 2.22; C11 1.35 1.39 3.37; H12 1.44 2.29 2.76; H13 0.97 1.55 4.38; C14 -3.99 -0.81 3.26; H15 -5.01 -0.42 3.28; H16 -4.03 -1.91 3.19; H17 -3.48 -0.52 4.19; C18 -3.24 -0.23 2.08; O19 -1.92 -0.87 1.98; C20 -3.09 1.26 2.02; H21 -4.31 2.09 2.02; C22 -2.25 1.94 2.97; C23 -2.48 3.37 3.37; H24 -3.03 3.37 4.32; H25 -3.07 3.93 2.63; H26 -1.52 3.87 3.53; O27 -1.32 1.34 3.60; O28 -5.17 2.77 1.64; Ir(s) -1.53 -0.87 -0.02; Ir(s) 1.19 -0.82 0.10; Ir(s) -0.13 1.56 0.09; Ir(s) -4.22 -0.78 0.16; Ir(s) -2.86 1.60 0.02; Ir(s) -5.68 1.56 0.02; Ir(s) -4.29 3.89 0.06"}}, "notes": ["Whatever has over nine atoms other than H is in a wider cell than the rest. Each energy is taken against its own cell's clean slab."], "run_times": ["a search for a fragment's poses with the learned potential PET-MAD (177 atoms): 3,212 s on 16 vCPUs (AMD EPYC).", "a search for a step's saddles with the learned potential PET-MAD (178 atoms): 1,206 s on 16 vCPUs (AMD EPYC).", "rev-vdW-DF2 search for a saddle and its ends in our DFT code, with the learned potential PET-MAD choosing the steps (178 atoms): 3,673 s on 16 vCPUs (AMD EPYC).", "rev-vdW-DF2 relaxation of a slab in our DFT code (150 atoms): 177 s on 16 vCPUs (AMD EPYC).", "a run of our DFT code that needed more memory, 2 runs (150 to 178 atoms): 260 to 302 s each on 16 vCPUs (AMD EPYC).", "rev-vdW-DF2 single point on a slab in our DFT code, with a search for lower electronic states, 2 runs (150 to 178 atoms): 962 to 1,223 s each on 32 vCPUs (AMD EPYC, Intel Xeon).", "r²SCAN+rVV10 single point on a slab in our DFT code, with a search for lower electronic states, 2 runs (150 to 178 atoms): 475 to 947 s each on 16 vCPUs (AMD EPYC).", "optB88-vdW single point on a slab in our DFT code, with a search for lower electronic states, 2 runs (150 to 178 atoms): 189 to 347 s each on 16 vCPUs (AMD EPYC).", "RPBE single point on a slab in our DFT code, with a search for lower electronic states, 2 runs (150 to 178 atoms): 123 to 282 s each on 16 vCPUs (AMD EPYC).", "rev-vdW-DF2 single point on a slab in our DFT code, with a search for lower electronic states (150 atoms): 111 s on 16 vCPUs (AMD EPYC).", "searches for saddles and their ends with a learned potential, and not DFT (178 atoms): 20 s on one shared H100.", "rev-vdW-DF2 force constants of an adsorbate by finite differences in our DFT code, 5 runs (178 atoms): 2,664 to 3,169 s each on 16 vCPUs (AMD EPYC)."]}